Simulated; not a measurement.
{"formula": "CsMgH3", "space_group": "R-3m", "property": "point defect", "of": {"defect": "interstitial Cu"}, "method": {"name": "HSE06 supercell at one k-point, with the atoms held where r²SCAN left them after a search in PBEsol, and corrected for its size", "program": "VASP 6.6.1, with our DFT code for the band gap and the permittivities, and pydefect 0.10.1 for the correction", "known_error": "Twelve levels of V to Ni in five semiconductors, none an oxide or halide, lay 0.2 eV too near the valence band on average and up to 0.75."}, "notes": ["VASP then ran HSE06 on five of the defect's structures and on the perfect cell, with the atoms held. Those are the states that were stable in r²SCAN or might become so, with any other spin that lay lowest in PBEsol but that neither of the two could hold, and the hybrid hasn't tested any other charge. The valence-band top is the perfect cell's highest level, moved by r²SCAN's step from its k-point to the true top, and the gap of 3.7 eV is HSE06's by our DFT code.", "Where Cu has a partly filled d or f shell, its levels are less sure, since its structures and spins come from semilocal functionals, and a hybrid too can misplace such a shell.", "Each charge's spin was chosen at a k-point that splits degenerate levels, and in PBEsol unless another came close there, so a higher one may be the true one. Only its likeliest places were calculated, so a lower one may have been missed. Only the nearest neighbours are listed, so longer bonds may be left out.", "The remaining notes are on the crystal's structure and ground state.", "The measured crystal that matches it was made under high pressure, and may be only metastable at normal pressure.", "The gap in r²SCAN is typically 20 to 30% too narrow, by our tests."], "caution": "Some of these results are doubtful; see the notes after them.", "structure": {"cell": {"a": 6.232, "c": 22.249}, "sites": [["Cs", "3a", 0, 0, 0], ["Cs", "6c", 0, 0, 0.2132], ["Mg", "3b", 0, 0, 0.5], ["Mg", "6c", 0, 0, 0.3791], ["H", "9e", 0.5, 0, 0], ["H", "18h", 0.1362, 0.8638, 0.5591]], "relaxed_in": "r²SCAN", "starting_structure": "a measured one, of the deuterated compound, from the Crystallography Open Database"}, "values": {"host_band_gap_eV": 3.67, "stable_charges": [3, 1, 0], "transition_levels": [{"charges": "+3/+1", "above_valence_band_eV": 0.42, "below_conduction_band_eV": 3.26}, {"charges": "+1/0", "above_valence_band_eV": 3.53, "below_conduction_band_eV": 0.15}]}, "ground_state": {"method": "r²SCAN", "program": "our DFT code", "energy_above_hull_meV_per_atom": 0, "magnetic_order": "none"}, "notes_on_the_results": {"notes": ["Charges from +3 to −1 were calculated, in a supercell of 60 atoms whose images lie 10.3 Å apart. There, at one mean-value k-point, away from Γ, VASP relaxed 13 defect structures with PBEsol, and then, with r²SCAN, the best at each charge that the defect held. A relaxation stops, often at its first step in the second functional, once it is predicted to gain under 4 meV more in the first or 8 meV in the second, and that gain is counted. One that runs out of steps may have up to 50 meV left. The size correction (after Kumagai and Oba) uses a static permittivity of 7.9.", "As the Fermi level rises through the gap, the defect's charge goes from +3 to +1, then 0. (+3/+1) lies 0.42 eV above the valence-band top and 3.26 eV below the conduction-band bottom. It takes more than one electron at once (negative U), and there the charge +2 lies 0.27 eV higher. (+1/0) lies 3.53 eV above the valence-band top and 0.15 eV below the conduction-band bottom. No negative state was found to be stable in the gap (though the crossing (0/−1) lies only 0.02 eV inside the conduction band).", "Counting from the valence-band top, the study from r²SCAN's energies, in the same gap, has (+3/+1) at 0.41 eV; (+1/0) at 3.46 eV.", "At a charge of +1, it has 3 H at 1.65 Å. At a charge of 0, with one unpaired electron and 64% of the atoms' spin on one Cu, one Cs and one Mg, it has 3 H at 1.58 to 1.65 Å, and one Mg atom has moved 0.7 Å away from it. At a charge of +3, it has 4 H at 1.56 to 1.64 Å, and 2 H atoms have moved 1.4 to 1.5 Å towards it.", "At a charge of +3, HSE06 leaves a force of 0.9 eV/Å, net of any in the perfect cell, on an atom, so that state might gain up to some tenths of an eV by relaxing.", "In the study in r²SCAN, the last hole at a charge of +3 is bound hardly more deeply, if at all, than one that traps itself in the perfect crystal, which gains 0.42 eV with its self-interaction avoided. So it may belong or pass to the host, and that charge may not be stable. HSE06 often makes so wide a gap too narrow, by a few tenths of an eV or, in the widest, by over 2 eV, so levels may lie further from one edge or both than is given, and one just inside the true gap may be missed.", "Another form of this crystal is 3 meV per atom lower, so this one may be unstable to a distortion that this supercell can't hold."]}, "run_times": {"this_property": ["Our DFT code, r²SCAN single point (15 atoms, 49 k-points): 6 s on 4 vCPUs (Intel Xeon).", "Our DFT code, HSE06 single point with band energies (15 atoms, 25 k-points, bands at 2 k-points): 21 s on 16 vCPUs (AMD EPYC).", "Our DFT code, r²SCAN single point with band energies (15 atoms, 108 k-points, bands at 4 k-points): 10 s on 4 vCPUs (Intel Xeon).", "Our DFT code, r²SCAN DFPT Γ-point phonons, permittivity and Born charges with their ground state (15 atoms, 49 k-points, further k-points of its own for the field's response): 17 s on 16 vCPUs (AMD EPYC).", "pydefect, finite-size charge corrections, 19 runs: 2 to 4 s each on 4 vCPUs, summing to 47 s.", "Its runs, timed or not, include those on the perfect crystal, and the semilocal search for the defect's structures."]}}